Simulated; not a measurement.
{"formula": "IrS2", "space_group": "Pnma", "property": "the gap in a hybrid made for molecules, with unscreened exchange at long range", "method": {"name": "a long-range corrected hybrid, starting from the crystal as relaxed in r²SCAN", "program": "dft", "settings": {"hybrid": "LC-wPBE"}, "run_in": "LC-ωPBE", "as_run": ["The DFT code calculated the crystal as relaxed in r²SCAN, with no atom moved, in LC-ωPBE, which has no exact exchange at short range and 100% at long range, on PBE."], "in_general": "CAM-B3LYP (Yanai et al., 2004) and LC-ωPBE (Vydrov and Scuseria, 2006) lack a crystal's screening. Spin–orbit coupling and zero-point motion are left out. Allowing for those, in our tests CAM-B3LYP's gaps were 1 to 3 eV too wide in semiconductors and main-group oxides, and LC-ωPBE's 4 to 5, reaching 5 and 7 with partly filled d shells. CAM-B3LYP was within about 1 eV in alkali halides and alkaline-earth fluorides. The DFT code gives the levels and the moments. Our own scripts find the band edges, taking levels between the k-mesh's points from a like hybrid of shorter range."}, "notes": ["The DFT code calculated the crystal as relaxed in r²SCAN, with no atom moved, in LC-ωPBE, which has no exact exchange at short range and 100% at long range, on PBE."], "structure": {"cell": {"a": 19.947, "b": 3.58, "c": 5.655}, "sites": [["Ir", "4c", 0.0773, 0.25, 0.0733], ["Ir", "4c", 0.3039, 0.25, 0.0588], ["S", "4c", 0.1236, 0.25, 0.4531], ["S", "4c", 0.2633, 0.25, 0.6793], ["S", "4c", 0.3591, 0.25, 0.4366], ["S", "4c", 0.4914, 0.25, 0.7232]], "relaxed_in": "r²SCAN", "starting_structure": "a measured one from the Crystallography Open Database"}, "values": {"band_gap_by_LC-ωPBE_in_eV": 5.58}, "notes_on_the_results": {"notes": ["Band gap (LC-ωPBE): 5.58 eV, direct, at Γ. The valence bands are as high at a point near k = (0, 0.14, 0), to within 0.01 eV. r²SCAN's own gap is 0.63 eV, from a point near k = (0.08, 0.15, 0.19) to a point near k = (0, 0, 0.1), and its least direct gap is 0.74 eV. Here k is in the reciprocal axes of the conventional cell."]}, "run_times": {"this_calculation": ["LC-ωPBE single point (24 atoms, 42 k-points): 4.4 min on 32 vCPUs (Intel Xeon).", "The DFT code, double-range-separated hybrid single point with band energies (24 atoms, 42 k-points, bands at 9 k-points): 3.3 min on 32 vCPUs (Intel Xeon).", "Together these used 4.1 vCPU-hours."]}}